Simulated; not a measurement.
{"formula": "PdInBi3", "space_group": "C2/m", "property": "Bader charges", "method": {"name": "r²SCAN+rVV10, with Bader's analysis of the density", "program": "our DFT code", "known_error": "In our tests on over 100 crystals, our DFT code's and VASP's mean charges of an element differed by 0.01 e in the median, and by about 0.3 e at most, in perchlorates, where our DFT code's match a calculation with all the electrons."}, "notes": ["A Bader charge is not an oxidation state: in a salt it's usually smaller, and in an alloy it also counts how the atoms share the space.", "Our own script averages the atoms' charges, and gives any maximum of the density on a bond between two like atoms of a non-metal or metalloid to those atoms.", "Electrons between the atoms, as in an electride, count as an atom's unless the density has a maximum there.", "The values leave out spin–orbit coupling."], "structure": {"cell": {"a": 11.083, "b": 9.072, "c": 6.99, "beta": 129.01}, "sites": [["Pd", "4i", 0.2502, 0, 0.1261], ["In", "4i", 0.0569, 0, 0.258], ["Bi", "4i", 0.4332, 0, 0.677], ["Bi", "8j", 0.2017, 0.1982, 0.7319]], "relaxed_in": "r²SCAN+rVV10", "starting_structure": "a calculated one from the Alexandria database"}, "values": {"mean_charges_e": {"Pd": -0.63, "In": 0.35, "Bi": 0.09}, "mean_basin_volumes_Å3": {"Pd": 20.6, "In": 23.8, "Bi": 30.7}}, "ground_state": {"method": "r²SCAN+rVV10", "program": "our DFT code", "energy_above_hull_meV_per_atom": 156, "magnetic_order": "none"}, "run_times": {"this_property": ["Our DFT code, r²SCAN+rVV10 single point with Bader charges (10 atoms, 320 k-points): 25 s on 16 vCPUs (Intel Xeon)."]}}